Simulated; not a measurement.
{"material": "amorphous SiO₂/largely crystalline HfO₂ with an oxide layer of 75% Ac and 25% Mg", "family": "dipole layers between amorphous silica and largely crystalline hafnia", "design": {"dopant": "Mg", "codopant": "Ac", "share": 75}, "added_cations_1e14_per_cm2": {"Ac": 5.44, "Mg": 1.81}, "method": "Learned potentials made this structure. NEP89 quenched the two films, and PET-MAD relaxed them, and then, with every mass set to 25 u, melted the middle of the stack at 5000 K, held it at 3200 K for 4.5 ps, cooled it to 1400 K in 9 ps and then to 100 K, and relaxed it. r²SCAN at 500 eV (PAW, Γ point, dipole correction) then relaxed it for up to 12 steps, towards 0.12 eV/Å. Atoms tagged 0 stayed where the potentials put them, and those tagged 2 moved as one body. The undoped stacks' and crystalline oxides' values were calculated beforehand in the DFT code, with the same PAW files. A threshold shift is the vacuum step of a blank, which is the same stack with a layer of HfO₂, less this stack's.", "check_against_measurements": "This method missed its check: for six elements, differences between mean shifts were 0.32 V off, where 0.25 was allowed and predicting no change gives 0.44. That supports a large change's direction, and not its size. The other quantities are unchecked. No measured shift was compared for Ac.", "limits": "There is no silicon channel, gate metal or fixed charge, and the layer was put at the interface by hand. The potentials have no explicit long-range electrostatics. PET-MAD's energies favour large dipoles more than r²SCAN's do, so it probably exaggerates differences between layers. The slab's free faces can set its gap. The melt's height is fixed by an assumed volume for each oxide, which the added thickness mostly repeats.", "note": "This is one small glass. Its step scatters from glass to glass by 0.6 to 1.2 V, depending on the layer, so only the mean of many is a prediction. A state's shares are as the DFT code divides it among the atoms, and another division would give other shares.", "zero_of_the_shifts": "The blank only adds HfO₂ to HfO₂, which should shift nothing, yet its vacuum step lies 0.26 ± 0.05 V from that of the stack with no layer, for an unknown cause. So the zero of these shifts is unsure by about that much, and those from the blank were mostly more negative than the measured ones.", "threshold_shift_of_all_cells_V": {"mean": -0.437, "standard_error": 0.076, "cells": 127, "mean_from_the_stack_with_no_layer": -0.168}, "r2SCAN": {"vacuum_step_hafnia_less_silica_eV": -1.918, "slab_gap_eV": 3.098, "highest_filled_state_shares": {"O": 0.9, "Si": 0.0, "Hf": 0.0, "Mg": 0.01, "Ac": 0.08}, "lowest_empty_state_shares": {"O": 0.39, "Si": 0.0, "Hf": 0.61, "Mg": 0.0, "Ac": 0.0}, "threshold_shift_V": 0.901, "largest_force_left_eV_per_angstrom": 0.097, "dopants": {"Ac": {"effective_coordination_number": 5.24, "oxygen_bond_angstrom": 2.497, "share_of_its_oxygens_on_Si": 0.43, "share_of_its_oxygens_on_Hf": 0.43}, "Mg": {"effective_coordination_number": 3.94, "oxygen_bond_angstrom": 1.937, "share_of_its_oxygens_on_Si": 0.38, "share_of_its_oxygens_on_Hf": 0.25}}, "Si_O_Si_bridges": 44, "oxygens_on_one_Si": 8, "O_O_bonds": 0}, "structure_from_the_learned_potentials": {"cell_angstrom": [10.5, 10.5, 30.0], "elements": "O Si O O O Si Si Si Si O O Si O O O O Si O O O O O O Si O Si O O O O O Si O O O O Si O O Si O O Si O Si Si O O O Si Si Si Si O Si Si O Si O O O Si Si O O O O O O O O O O Hf O O O Hf Hf Hf O O O Hf O O O O Hf Hf Hf Hf O Hf Hf O O O O O Hf Hf O O O Hf Hf Hf O O O O O O O Hf O O O O O O O Hf O O Hf Hf Hf O O Hf O O O O Hf O O O O O O Hf Mg O O Ac O O O Ac O Ac O Mg O O Ac O O Ac Ac", "tags": "1001110111111100000110001101011101111010101110000101000111010000011100012222111221212111111121221122212122212222111211122112121221112211221122121111111111111111111", "positions_angstrom": [[4.957, 9.878, 12.226], [4.524, 10.298, 6.102], [1.972, 4.996, 6.648], [3.307, 10.377, 10.214], [1.338, 4.558, 10.652], [3.69, 2.547, 12.254], [3.104, 3.962, 7.218], [0.492, 5.528, 11.657], [5.872, 8.868, 11.329], [0.703, 8.554, 10.744], [7.851, 6.462, 13.12], [1.203, 8.193, 12.287], [2.972, 1.132, 12.554], [7.326, 3.46, 10.964], [4.598, 0.019, 7.74], [3.506, 0.895, 5.439], [0.924, 6.164, 7.113], [7.426, 4.479, 6.495], [9.435, 8.549, 8.812], [10.358, 4.749, 12.933], [5.612, 7.411, 11.933], [1.912, 10.171, 7.043], [0.801, 6.593, 8.682], [9.848, 1.529, 6.446], [1.562, 6.604, 12.239], [6.707, 6.192, 12.059], [3.828, 8.836, 5.878], [7.0, 1.027, 11.458], [4.62, 3.964, 6.551], [3.296, 3.801, 13.236], [7.102, 5.908, 10.509], [10.423, 7.548, 9.702], [3.237, 8.404, 8.396], [7.485, 9.073, 11.542], [3.741, 5.442, 11.26], [3.869, 6.134, 14.16], [3.419, 10.254, 11.831], [7.57, 10.186, 7.695], [5.256, 2.402, 12.508], [2.565, 8.672, 6.922], [9.249, 0.126, 12.613], [9.697, 3.078, 6.853], [6.819, 2.475, 12.138], [6.342, 8.071, 14.927], [4.098, 5.234, 12.86], [2.15, 1.126, 6.322], [9.974, 0.565, 7.759], [9.91, 5.659, 6.729], [6.497, 2.114, 7.082], [2.924, 4.429, 10.261], [7.138, 0.727, 6.512], [8.24, 0.034, 11.408], [8.919, 4.444, 7.201], [8.658, 4.427, 8.819], [4.135, 9.626, 9.025], [7.311, 4.505, 9.736], [5.459, 9.034, 9.776], [10.356, 4.377, 14.534], [6.092, 4.233, 8.697], [2.595, 9.038, 12.504], [2.488, 2.455, 7.218], [8.942, 10.105, 8.577], [6.124, 3.7, 7.154], [1.508, 7.546, 6.439], [8.492, 1.073, 5.667], [7.621, 2.571, 13.523], [8.931, 0.288, 10.004], [9.895, 6.392, 10.777], [3.309, 4.565, 8.683], [6.03, 0.002, 5.566], [0.724, 1.404, 5.589], [3.37, 2.929, 10.719], [3.594, 2.71, 22.743], [5.344, 3.827, 23.025], [0.097, 5.237, 22.543], [5.337, 5.198, 24.494], [9.106, 7.599, 16.906], [6.933, 0.08, 20.447], [8.838, 8.401, 18.781], [7.097, 1.244, 24.134], [7.094, 10.487, 22.552], [8.825, 9.606, 20.72], [1.843, 10.448, 24.506], [3.568, 10.348, 20.48], [7.091, 7.961, 22.735], [5.074, 1.205, 20.468], [5.117, 6.464, 20.226], [6.91, 4.26, 18.804], [1.766, 8.352, 18.544], [5.438, 2.763, 19.201], [0.327, 5.419, 20.343], [8.749, 3.149, 18.885], [3.582, 5.238, 22.543], [6.918, 5.403, 20.451], [8.848, 3.826, 23.028], [8.841, 5.2, 24.495], [2.121, 0.998, 19.83], [5.01, 1.629, 17.704], [8.849, 10.448, 24.504], [5.344, 10.448, 24.508], [5.342, 9.078, 23.035], [3.516, 5.161, 20.386], [3.591, 10.486, 22.551], [10.327, 4.612, 18.454], [0.096, 2.711, 22.745], [3.588, 6.489, 24.128], [1.844, 3.828, 23.031], [0.339, 0.235, 20.403], [0.096, 10.488, 22.547], [0.09, 7.962, 22.738], [5.348, 2.391, 24.554], [1.836, 7.641, 24.558], [1.782, 4.114, 20.902], [3.718, 8.931, 19.001], [5.366, 4.028, 20.955], [3.595, 1.241, 24.134], [10.405, 2.786, 14.702], [2.136, 6.483, 19.861], [2.178, 9.657, 17.036], [1.847, 2.39, 24.561], [5.342, 7.638, 24.556], [1.771, 9.201, 20.872], [7.477, 7.048, 19.445], [7.089, 6.491, 24.124], [7.361, 1.879, 19.709], [7.087, 5.237, 22.539], [5.524, 7.94, 18.912], [8.842, 9.079, 23.031], [0.096, 1.24, 24.135], [10.074, 1.764, 19.41], [4.675, 0.108, 15.472], [10.407, 6.006, 16.953], [7.098, 2.712, 22.74], [8.838, 7.641, 24.555], [7.002, 9.487, 18.681], [8.874, 4.492, 20.735], [1.84, 9.079, 23.031], [3.59, 7.962, 22.744], [9.162, 5.152, 15.414], [5.494, 3.788, 15.736], [1.841, 5.199, 24.505], [8.845, 2.391, 24.561], [5.445, 9.204, 20.902], [0.09, 6.493, 24.128], [3.466, 0.688, 16.889], [3.889, 4.079, 18.764], [5.119, 7.095, 17.221], [8.574, 8.672, 14.215], [1.047, 5.051, 15.447], [8.836, 0.31, 15.357], [0.309, 8.43, 13.565], [6.731, 5.736, 15.387], [5.755, 5.044, 12.799], [0.176, 1.152, 16.782], [0.052, 9.635, 18.677], [9.246, 1.561, 13.849], [1.638, 6.915, 17.182], [2.261, 2.158, 16.547], [4.042, 8.431, 15.16], [8.551, 2.545, 17.085], [10.284, 7.118, 19.327], [3.242, 4.207, 16.309], [6.52, 1.584, 15.737]]}, "structure_after_r2SCAN": {"cell_angstrom": [10.5, 10.5, 30.0], "elements": "O Si O O O Si Si Si Si O O Si O O O O Si O O O O O O Si O Si O O O O O Si O O O O Si O O Si O O Si O Si Si O O O Si Si Si Si O Si Si O Si O O O Si Si O O O O O O O O O O Hf O O O Hf Hf Hf O O O Hf O O O O Hf Hf Hf Hf O Hf Hf O O O O O Hf Hf O O O Hf Hf Hf O O O O O O O Hf O O O O O O O Hf O O Hf Hf Hf O O Hf O O O O Hf O O O O O O Hf Mg O O Ac O O O Ac O Ac O Mg O O Ac O O Ac Ac", "tags": "1001110111111100000110001101011101111010101110000101000111010000011100012222111221212111111121221122212122212222111211122112121221112211221122121111111111111111111", "positions_angstrom": [[4.918, 9.881, 12.201], [4.524, 10.298, 6.102], [1.972, 4.996, 6.648], [3.289, 10.4, 10.181], [1.275, 4.568, 10.562], [3.621, 2.548, 12.225], [3.104, 3.962, 7.218], [0.43, 5.539, 11.561], [5.849, 8.876, 11.314], [0.702, 8.564, 10.704], [7.796, 6.532, 13.078], [1.178, 8.181, 12.243], [2.918, 1.123, 12.539], [7.331, 3.454, 10.933], [4.598, 0.019, 7.74], [3.506, 0.895, 5.439], [0.924, 6.164, 7.113], [7.426, 4.479, 6.495], [9.435, 8.549, 8.812], [10.235, 4.757, 12.784], [5.551, 7.41, 11.86], [1.912, 10.171, 7.043], [0.801, 6.593, 8.682], [9.848, 1.529, 6.446], [1.511, 6.588, 12.172], [6.67, 6.219, 12.021], [3.828, 8.836, 5.878], [6.937, 1.028, 11.4], [4.62, 3.964, 6.551], [3.263, 3.815, 13.202], [7.089, 5.921, 10.478], [10.417, 7.56, 9.677], [3.237, 8.404, 8.396], [7.455, 9.091, 11.525], [3.689, 5.439, 11.218], [3.864, 6.162, 14.096], [3.384, 10.262, 11.796], [7.57, 10.186, 7.695], [5.191, 2.414, 12.403], [2.565, 8.672, 6.922], [9.205, 0.19, 12.58], [9.697, 3.078, 6.853], [6.76, 2.479, 12.083], [6.275, 8.194, 14.784], [4.075, 5.241, 12.808], [2.15, 1.126, 6.322], [9.974, 0.565, 7.759], [9.91, 5.659, 6.729], [6.497, 2.114, 7.082], [2.868, 4.423, 10.238], [7.138, 0.727, 6.512], [8.197, 0.057, 11.383], [8.919, 4.444, 7.201], [8.658, 4.427, 8.819], [4.135, 9.626, 9.025], [7.31, 4.513, 9.729], [5.463, 9.052, 9.755], [10.256, 4.502, 14.397], [6.092, 4.233, 8.697], [2.575, 9.024, 12.443], [2.488, 2.455, 7.218], [8.942, 10.105, 8.577], [6.124, 3.7, 7.154], [1.508, 7.546, 6.439], [8.492, 1.073, 5.667], [7.543, 2.593, 13.468], [8.909, 0.301, 9.99], [9.838, 6.416, 10.706], [3.309, 4.565, 8.683], [6.03, 0.002, 5.566], [0.724, 1.404, 5.589], [3.26, 2.914, 10.696], [3.482, 3.111, 22.549], [5.233, 4.228, 22.83], [-0.014, 5.638, 22.348], [5.226, 5.598, 24.299], [9.014, 7.785, 16.802], [6.826, 0.428, 20.242], [8.733, 8.698, 18.608], [6.985, 1.645, 23.94], [6.983, 10.888, 22.358], [8.706, 9.974, 20.572], [1.732, 10.848, 24.312], [3.464, 10.75, 20.25], [6.98, 8.362, 22.54], [4.977, 1.599, 20.393], [4.999, 6.814, 20.056], [6.809, 4.596, 18.608], [1.668, 8.66, 18.348], [5.317, 3.067, 19.009], [0.207, 5.776, 20.161], [8.643, 3.478, 18.711], [3.471, 5.638, 22.348], [6.8, 5.735, 20.241], [8.736, 4.226, 22.833], [8.729, 5.601, 24.3], [1.987, 1.326, 19.576], [4.87, 1.734, 17.704], [8.738, 10.849, 24.31], [5.233, 10.849, 24.313], [5.23, 9.479, 22.84], [3.408, 5.498, 20.173], [3.48, 10.887, 22.356], [10.197, 4.987, 18.294], [-0.015, 3.111, 22.551], [3.476, 6.89, 23.934], [1.733, 4.229, 22.836], [0.218, 0.553, 20.212], [-0.016, 10.889, 22.352], [-0.021, 8.363, 22.544], [5.236, 2.791, 24.359], [1.725, 8.042, 24.363], [1.686, 4.482, 20.746], [3.61, 9.277, 18.828], [5.259, 4.375, 20.769], [3.484, 1.642, 23.94], [10.332, 2.924, 14.608], [2.029, 6.806, 19.636], [2.049, 9.9, 16.844], [1.736, 2.791, 24.367], [5.231, 8.039, 24.362], [1.699, 9.586, 20.723], [7.348, 7.385, 19.276], [6.978, 6.892, 23.929], [7.238, 2.207, 19.491], [6.976, 5.637, 22.344], [5.408, 8.281, 18.737], [8.731, 9.479, 22.836], [-0.015, 1.64, 23.94], [9.946, 2.108, 19.313], [4.612, 0.27, 15.351], [10.328, 6.226, 16.691], [6.987, 3.112, 22.546], [8.726, 8.041, 24.36], [6.918, 9.816, 18.497], [8.753, 4.824, 20.59], [1.729, 9.479, 22.837], [3.478, 8.362, 22.549], [9.078, 5.313, 15.252], [5.446, 3.888, 15.748], [1.73, 5.599, 24.31], [8.734, 2.792, 24.366], [5.332, 9.579, 20.718], [-0.021, 6.893, 23.933], [3.393, 0.899, 16.698], [3.773, 4.368, 18.601], [4.985, 7.364, 17.119], [8.547, 8.775, 14.213], [0.958, 5.253, 15.233], [8.795, 0.463, 15.323], [0.286, 8.427, 13.512], [6.627, 5.871, 15.332], [5.725, 5.046, 12.728], [0.142, 1.391, 16.681], [-0.056, 9.937, 18.507], [9.198, 1.655, 13.78], [1.495, 7.192, 17.022], [2.227, 2.373, 16.328], [3.988, 8.597, 14.991], [8.507, 2.846, 16.944], [10.125, 7.53, 19.415], [3.174, 4.447, 16.116], [6.492, 1.684, 15.697]]}, "run_times": ["melt and quench of 2 cells with the learned potential PET-MAD, 64 runs (163 atoms): 2,132 to 4,833 s each on 4 vCPUs (AMD EPYC, Intel Xeon).", "r²SCAN relaxation, 127 runs (163 atoms): 269 to 2,180 s each on 16 vCPUs (AMD EPYC, Intel Xeon).", "HSE06 single point, 4 runs (163 atoms): 701 to 1,604 s each on 16 vCPUs (AMD EPYC, Intel Xeon)."]}